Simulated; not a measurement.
{"formula": "Pb2UCl8", "space_group": "C2/m", "property": "refractive index and optical absorption", "method": {"name": "r²SCAN+rVV10 by independent particles, moved to HSE06's gap, without excitons, local fields, phonons or spin–orbit coupling", "program": "dft", "known_error": "We have no test on magnets, and in our tests on 54 other crystals with direct gaps over 1.2 eV, it missed the refractive index measured below the gap by 3% on average."}, "notes": ["Spin–orbit coupling, which is left out, splits a partly filled f shell, and may change the gap and this spectrum markedly.", "The onsets share the error of HSE06's gap. We have no test on such magnets, and in our tests on four magnetic dioxides of actinides HSE06 missed the measured gap by 0.3 eV on average.", "Coordinates of k are in the reciprocal axes of the conventional cell.", "The remaining notes are on the crystal's structure and ground state.", "A partly filled 5f shell has several states in r²SCAN, and a calculation can end in one that is up to 0.1 eV per atom above the lowest, with another gap and another ranking of the magnetic orders. In our tests against measurement, r²SCAN bound uranium's fluorides and chlorides too strongly, by 0.06 to 0.24 eV per atom, and most at its highest valences.", "The ground state's moments on uranium are the spins alone, without the orbital moments that spin–orbit coupling brings. The real moments on uranium, and their order, may be quite different, or they may vanish.", "r²SCAN puts the filled 5f levels of uranium too high and the empty ones too low, so the real gap may be much wider than r²SCAN's, as it was by 1.5 to 2 eV in our tests of three dioxides.", "r²SCAN+rVV10 can choose the wrong magnetic order, or give one to a crystal that really has none."], "caution": "Some of these results are doubtful; see the notes after them.", "structure": {"cell": {"a": 12.155, "b": 9.11, "c": 6.19, "beta": 108.12}, "sites": [["Pb", "4i", 0.3464, 0, 0.5883], ["U", "2a", 0, 0, 0], ["Cl", "4i", 0.1246, 0, 0.7355], ["Cl", "4i", 0.4171, 0, 0.2021], ["Cl", "8j", 0.15, 0.1955, 0.2474]], "relaxed_in": "r²SCAN+rVV10", "starting_structure": "a calculated one from the Alexandria database"}, "values": {"refractive_index_at_long_wavelengths": 1.88, "electronic_permittivity": 3.54, "refractive_index_at_589_nm": 1.92, "refractive_index_at_589_nm_by_polarisation": {"along b": 1.88, "at 35° from c": 1.91, "at 17° from a": 1.97}, "birefringence_at_long_wavelengths": 0.082, "birefringence_at_589_nm": 0.089, "abbe_number": 32, "onset_of_direct_absorption_at_1_per_μm_eV": 3.36, "onset_above_band_gap_eV": 0.16, "onset_of_direct_absorption_at_10_per_μm_eV": 5.2, "direct_absorption_at_589_nm_per_μm": 0, "efficiency_of_an_ideal_solar_cell_0.5_μm_thick_by_direct_absorption_percent": 0.8}, "ground_state": {"method": "r²SCAN+rVV10", "program": "dft", "energy_above_hull_meV_per_atom": 55, "magnetic_order": "ferromagnetic", "kind_of_order_is_decided_in_this_method": false}, "notes_on_the_results": {"notes": ["Every transition is moved up by 2.05 eV, which makes the least direct gap 3.21 eV, as in HSE06. That is also its band gap, to within 0.02 eV.", "The transition across r²SCAN+rVV10's least direct gap, at the zone-boundary point k = (1, 0, −0.5), is forbidden or nearly so: its Kane energy 2|p|²/m is under 0.01 eV. No transition at that point up to 3.0 eV higher has a mean Kane energy of 1 eV.", "Some polarisation reaches 1 per μm at 3.26 eV, but from 3.58 to 4.28 eV none does, and only at 4.90 eV do they all. The first polarisation lies nearly perpendicular to the ab plane and the last at 41° from c, 18° apart. In between, the strongest absorption falls back to 0.00 per μm, at 4.45 eV.", "Up to 10 eV, the mean ε₂, smoothed by 0.1 eV, has a peak of 6.4 at 8.3 eV.", "The mean indices, the absorption, its onsets and the efficiency are from n and k averaged over the three principal polarisations, whose permittivities are the eigenvalues of the complex tensor. The electronic permittivity is the mean of those eigenvalues in the static limit, and so needn't be the mean index squared.", "Sunlight (AM1.5G) offers 1.1 mA/cm² above the band gap of 3.20 eV, of which a film 500 nm thick on a mirror, with no reflection at its front, absorbs 0.3. With only the radiative loss of a perfect absorber with that gap, a film's efficiency would be 0.8%. That is as uncertain as the absorption near the edge.", "The shift exceeds the gap that it corrects, so the strength of the absorption near the edge is uncertain. Where that absorption is strong, the index is uncertain too, even at long wavelengths. In a magnet one shift for all transitions is crude, and those within an ion's own shell, which colour many such crystals, are missing. With Pb and uranium, spin–orbit coupling could lower the edge by anything from almost nothing to about 1.2 eV, and no value from this spectrum is corrected for that. If p, d or f levels of Pb and uranium form a band edge, spin–orbit coupling mixes them, which can brighten a weak or forbidden transition, though not one that parity forbids, and can shrink the spread between polarisations. r²SCAN+rVV10 misplaces the f levels of uranium, so the transitions from or to them are unreliable.", "A weaker band lies below the main absorption, and the onset at 1 per μm may be either's.", "The remaining notes are on the crystal's structure and ground state.", "The magnetic order is undecided, since the orders that were compared may have ended in different structures or states.", "The electrons can settle in several states here, whose bands differ. The runs for r²SCAN+rVV10's bands were checked against the state that gives the energy, by their energy and their gap on its k-mesh.", "A further r²SCAN+rVV10 start on the same structure and k-points, with the DFT code's light search for a lower state, ended at the same energy. That search tries few states, and is no full test of this one's stability, so there may be a lower one, with other bands.", "The r²SCAN+rVV10 runs with spin–orbit coupling give no gap here, since they weren't set up from these bands."]}, "run_times": {"this_property": ["HSE06 single point with band energies, 2 runs (11 atoms, 30 k-points, bands at 4 k-points, spin-polarised): 13 to 84 min each on 16 vCPUs (Intel Xeon).", "PBEsol+U single point, 2 runs (11 atoms, 9 k-points, spin-polarised): 14 to 30 s each on 4 vCPUs (Intel Xeon).", "PBEsol+U search for the lowest filling of the orbitals (11 atoms, 9 k-points, spin-polarised, light settings): 2.9 min on 4 vCPUs (Intel Xeon).", "r²SCAN+rVV10 single point with independent-particle optics, 2 runs (11 atoms, 126 k-points, spin-polarised): 6.3 min (1 k-point for the optics, 30 empty bands) and 12 min (70 empty bands, k·p interpolation between the k-points) on 16 vCPUs (Intel Xeon).", "Together these used 31 vCPU-hours.", "Of these, the runs added for an absorption spectrum (methods run: r²SCAN+rVV10) used 4.8 vCPU-hours.", "A calculation may also rest on runs that weren't added for it."]}}